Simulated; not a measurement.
{"formula": "Y3Mg2Au3Cd", "space_group": "Amm2", "property": "relaxed structure and formation energy", "method": {"name": "r²SCAN", "program": "our DFT code", "known_error": "On alloys and other crystals with few anions or none in our tests, it missed measured formation enthalpies by 0.05 eV per atom and volumes by 1.5% on average. Its competing phases and elements may have used any of our builds. Put on one zero, their energies agreed within 0.13 meV per atom in nine of ten, but about one magnetic run in fifty ended in another state."}, "notes": ["A learned potential took the relaxation's first steps, and DFT finished it. No distortion of lower symmetry was looked for, except any that an order of spins or orbitals brings, so the crystal may be unstable against one.", "The values with spin–orbit coupling rest on a further run, with no atom moved. All the others leave it out. In our tests on six compounds, our DFT code and VASP differed by 0.01 eV per atom on average in the coupling's effect on the formation energy.", "The hull is built from a list of measured and predicted phases of these elements, in the same method. Most of those were relaxed by a learned potential and then loosely by DFT, which in a few left the potential's cell as it was.", "In our tests the cohesive energies of 22 transition metals missed by 0.4 eV per atom on average, and a compound carries its elements' errors in proportion.", "The states at the Fermi level are averaged over about 0.1 eV.", "A label such as Y1 counts that element's sites, in the structure's order.", "The formation energy is relative to hcp Y (ferromagnetic in r²SCAN, unlike the real metal; the moments lower that metal by about 40 meV per Y atom), hcp Mg, fcc Au and hcp Cd.", "Our list of phases has no other structure of this formula, so none was compared."], "values": {"formation_energy_eV_per_atom": -0.748, "energy_above_hull_meV_per_atom": 0, "cohesive_energy_eV_per_atom": 3.76, "band_gap_eV": 0.0, "states_at_fermi_level_per_eV_per_atom": 0.67, "unenhanced_sommerfeld_coefficient_mJ_per_K2_per_mol_of_atoms": 1.59, "density_g_per_cm3": 8.33, "volume_Å3_per_atom": 22.56, "magnetic_order": "none", "formation_energy_with_spin_orbit_eV_per_atom": -0.779, "band_gap_with_spin_orbit_eV": 0.0, "states_at_fermi_level_with_spin_orbit_per_eV_per_atom": 0.65, "dimensions_of_bonding": 3, "is_polar": true, "nearest_neighbours_Å": {"Mg–Au": 2.72, "Au–Cd": 2.88, "Y–Au": 3.05}, "neighbours": {"Y1": "5 Au (4 at 3.07 and 1 at 3.08 Å), 2 Cd at 3.24 Å and 4 Mg at 3.43 Å", "Y2": "5 Au (2 at 3.05, 2 at 3.08 and 1 at 3.14 Å), 4 Mg (2 at 3.33 and 2 at 3.40 Å) and 2 Cd at 3.34 Å", "Mg": "4 Au (2 at 2.72, 1 at 2.88 and 1 at 2.89 Å), 1 Mg at 3.24 Å, 1 Cd at 3.30 Å and 6 Y (2 at 3.33, 2 at 3.40 and 2 at 3.43 Å)", "Au1": "4 Mg at 2.72 Å, 2 Cd at 2.88 Å and 3 Y (1 at 3.08 and 2 at 3.14 Å)", "Au2": "2 Mg at 2.88 and 2.89 Å, 1 Cd at 2.98 Å and 6 Y (2 at 3.05, 2 at 3.07 and 2 at 3.08 Å)", "Cd": "4 Au (2 at 2.88 and 2 at 2.98 Å), 6 Y (2 at 3.24 and 4 at 3.34 Å) and 2 Mg at 3.30 Å"}, "shortest_distances_of_other_pairs_Å": {"Y–Y": 3.89}, "lowest_mixture_of_other_formulas": [{"formula": "YMgAu", "space_group": "P-62m", "share_of_atoms": 0.667, "formation_energy_eV_per_atom": -0.738, "structure_is_from": "the Materials Project"}, {"formula": "YAuCd", "space_group": "P-62m", "share_of_atoms": 0.333, "formation_energy_eV_per_atom": -0.734, "structure_is_from": "the Materials Project"}], "energy_above_that_mixture_meV_per_atom": -12}, "structure": {"cell": {"a": 4.043, "b": 13.127, "c": 7.651}, "sites": [["Y", "2a", 0, 0, 0], ["Y", "4d", 0, 0.2005, 0.3742], ["Mg", "4e", 0.5, 0.1236, 0.7064], ["Au", "2a", 0, 0, 0.598], ["Au", "4e", 0.5, 0.1709, 0.0748], ["Cd", "2b", 0.5, 0, 0.3308]], "relaxed_in": "r²SCAN", "before_relaxation": {"source": "a guess, made by putting other elements into another crystal's structure, and relaxing or resizing it with learned potentials", "space_group": "Amm2", "cell": {"a": 3.973, "b": 13.252, "c": 7.734}, "sites": [["Y", "2a", 0, 0, 0], ["Y", "4d", 0, 0.2012, 0.3733], ["Mg", "4e", 0.5, 0.1236, 0.7069], ["Au", "2a", 0, 0, 0.594], ["Au", "4e", 0.5, 0.1713, 0.0753], ["Cd", "2b", 0.5, 0, 0.3276]]}}, "notes_on_the_results": {"notes": ["The relaxed crystal is itself among the listed phases, one built by analogy with a form of Ce₃Mg₂Au₃In.", "No lower state came from starting with parallel or opposed spins."]}, "run_times": {"relaxation_and_ground_state": ["The learned potential PET-MAD, first guess at the structure, which DFT may not use (9 atoms): 13 s on 4 vCPUs (AMD EPYC).", "Our DFT code, r²SCAN single point, 10 runs (9 atoms): from 9 s (168 k-points, light settings) to 45 s (480 k-points) on 4 vCPUs, summing to 5.0 min.", "Our DFT code, r²SCAN single point, 4 runs (18 atoms, spin-polarised, light settings): from 27 s (84 k-points) to 36 s (90 k-points) on 16 vCPUs (Intel Xeon), summing to 2.0 min.", "Our DFT code, r²SCAN relaxation, 2 runs (9 atoms, 4 steps): 16 s (180 k-points) and 29 s (480 k-points) on 16 vCPUs (Intel Xeon).", "Our DFT code, r²SCAN single point with band energies (9 atoms, 224 k-points, bands at 205 k-points): 24 s on 16 vCPUs (Intel Xeon).", "Our DFT code, r²SCAN single point with density of states (9 atoms, 96 k-points, 768-point k-mesh for the density of states): 41 s on 16 vCPUs (Intel Xeon).", "Our DFT code, r²SCAN+SOC single point with density of states (9 atoms, 96 k-points, 768-point k-mesh for the density of states): 55 s on 16 vCPUs (Intel Xeon).", "Together these used 96 vCPU-minutes."]}}